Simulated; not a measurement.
{"formula": "K3Ba2NpS6", "space_group": "C2/m", "property": "band gap", "method": {"name": "HSE06, without phonons or spin–orbit coupling", "program": "dft", "known_error": "We have no test on such magnets, and in our tests on four magnetic dioxides of actinides HSE06 missed the measured gap by 0.3 eV on average."}, "notes": ["Whether the gap is direct is judged in the zone of the magnetic cell, which is twice as large as the crystal's primitive cell and folds its bands.", "Spin–orbit coupling, which is left out, splits a partly filled f shell, and may change this gap markedly.", "The remaining notes are on the crystal's structure and ground state.", "A partly filled 5f shell has several states in r²SCAN, and a calculation can end in one that is up to 0.1 eV per atom above the lowest, with another gap and another ranking of the magnetic orders.", "The ground state's moments on neptunium are the spins alone, without the orbital moments that spin–orbit coupling brings. The real moments on neptunium, and their order, may be quite different, or they may vanish.", "r²SCAN puts the filled 5f levels of neptunium too high and the empty ones too low, so the real gap may be much wider than r²SCAN's.", "r²SCAN+rVV10 can choose the wrong magnetic order, or give one to a crystal that really has none."], "caution": "The crystal's structure or ground state is in some doubt; see the notes after the results.", "values": {"band_gap_eV": 1.75, "gap_type": "direct", "least_direct_gap_eV": 1.75, "band_gap_with_spin_orbit_eV": null}, "structure": {"cell": {"a": 7.585, "b": 13.115, "c": 7.646, "beta": 109.63}, "sites": [["K", "2a", 0, 0, 0], ["K", "4g", 0, 0.3293, 0], ["Ba", "4h", 0, 0.1671, 0.5], ["Np", "2d", 0, 0.5, 0.5], ["S", "4i", 0.2882, 0, 0.71], ["S", "8j", 0.2163, 0.356, 0.7153]], "relaxed_in": "r²SCAN+rVV10", "starting_structure": "a calculated one from the Alexandria database"}, "ground_state": {"method": "r²SCAN+rVV10", "program": "dft", "energy_above_hull_meV_per_atom": 31, "band_gap_eV": 0.81, "band_gap_with_spin_orbit_eV": 0.81, "magnetic_order": "antiferromagnetic", "kind_of_order_is_decided_in_this_method": false}, "notes_on_the_results": {"notes": ["HSE06 with spin–orbit coupling isn't set up here for magnets. The change that the coupling makes in r²SCAN+rVV10 would leave a gap of 1.74 eV, but what it does to this partly filled shell there needn't hold in HSE06.", "The remaining notes are on the crystal's structure and ground state.", "The magnetic order is undecided, since the lowest states are too close to rank with confidence. The spins lie 7.6 Å or more apart and hardly couple, so they would be paramagnetic at all but the lowest temperatures.", "The gap depends on the order: in r²SCAN+rVV10 and on the same k-points, another state, with a net moment of 2.0 μB per formula unit, has a gap that is 0.14 eV narrower."]}, "run_times": {"this_property": ["HSE06 single point with band energies, 2 runs (24 atoms, 12 k-points, bands at 6 k-points, spin-polarised): 15 to 46 min each on 32 vCPUs (Intel Xeon).", "PBEsol+U single point, with its SCF unconverged (24 atoms, 4 k-points, spin-polarised): 58 s on 4 vCPUs (Intel Xeon).", "PBEsol+U single point, 2 runs (24 atoms, 4 k-points, spin-polarised): 21 s to 3.5 min each on 4 vCPUs (Intel Xeon).", "PBEsol+U search for the lowest filling of the orbitals (24 atoms, 4 k-points, spin-polarised, light settings): 7.3 min on 4 vCPUs (Intel Xeon).", "Together these used 34 vCPU-hours."]}}